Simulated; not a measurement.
{"formula": "Co2TiO4", "space_group": "Imma", "property": "infrared spectrum", "method": {"name": "r²SCAN+U (U = 2.3 eV on Co and 1.4 eV on Ti), from the harmonic vibrations at Γ and the Born charges, with those charges from Berry phases, and with the electronic permittivity in HSE06", "program": "dft", "known_error": "In our tests of r²SCAN on 200 measured infrared and Raman lines of 41 crystals, half of the frequencies were within 1.6% and nine in ten within 7%, soft ones worst, but no intensity was compared with a measurement; none of those tests was on a magnet."}, "notes": ["In our tests HSE06's electronic permittivity was 5% below the measured one in MnO, and 7 to 25% below PBEsol+U's in four oxides.", "By symmetry, the optical modes are 5Ag + 2B1g + 4B2g + 4B3g, seen in Raman spectra alone; 8B1u + 6B2u + 6B3u, seen in infrared spectra alone; and 4Au, seen in neither.", "Only a few kinds of bond are examined in naming a mode's motion, so it may also stretch others.", "The lines are at their harmonic, transverse frequencies. Stability away from Γ wasn't calculated. Intensities are areas, averaged over directions and for a mole of the formula as it's written. A relative one has the largest as 100, and is null where symmetry forbids the line. Brackets give the direction of the field that is absorbed. Only the main shares of the kinetic energy are given.", "The remaining notes are on the crystal's structure and ground state.", "In our tests on oxides, the gap in r²SCAN with a U missed measured ones by 0.5 eV on average, and was about as often too wide as too narrow.", "r²SCAN+U can choose the wrong magnetic order, or give one to a crystal that really has none."], "caution": "The crystal's structure or ground state is in some doubt; see the notes after the results.", "structure": {"cell": {"a": 5.912, "b": 5.987, "c": 8.576}, "sites": [["Co", "4c", 0.25, 0.25, 0.25], ["Co", "4e", 0, 0.25, 0.6365], ["Ti", "4a", 0, 0, 0], ["O", "8h", 0, 0.012, 0.2269], ["O", "8i", 0.2228, 0.25, 0.9991]], "relaxed_in": "r²SCAN+U (U = 2.3 eV on Co and 1.4 eV on Ti)", "starting_structure": "a calculated one from the Materials Project"}, "values": {"infrared_active_lines": 20, "strongest_line_cm-1": 262, "its_intensity_km_per_mol": 1707, "total_intensity_km_per_mol": 7141, "highest_polar_longitudinal_frequency_cm-1": 736, "lines": [{"frequency_cm-1": 64, "symmetry": "B2u (∥ b)", "relative_intensity": 51, "raman_active": false, "kinetic_energy": "Ti 78%, Co 16%", "motion": "stretches Ti–O"}, {"frequency_cm-1": 79, "symmetry": "Au", "relative_intensity": null, "raman_active": false, "kinetic_energy": "Ti 94%"}, {"frequency_cm-1": 124, "symmetry": "B3u (∥ a)", "relative_intensity": 0, "raman_active": false, "kinetic_energy": "Co 81%"}, {"frequency_cm-1": 147, "symmetry": "B2u (∥ b)", "relative_intensity": 0, "raman_active": false, "kinetic_energy": "Co 48%, Ti 46%"}, {"frequency_cm-1": 152, "symmetry": "B3u (∥ a)", "relative_intensity": 2, "raman_active": false, "kinetic_energy": "Co 83%, O 17%"}, {"frequency_cm-1": 172, "symmetry": "Au", "relative_intensity": null, "raman_active": false, "kinetic_energy": "Co 79%, O 16%"}, {"frequency_cm-1": 186, "symmetry": "B1u (∥ c)", "relative_intensity": 3, "raman_active": false, "kinetic_energy": "Co 87%"}, {"frequency_cm-1": 188, "symmetry": "B3g", "relative_intensity": null, "raman_active": true, "kinetic_energy": "Co 90%"}, {"frequency_cm-1": 188, "symmetry": "B2g", "relative_intensity": null, "raman_active": true, "kinetic_energy": "Co 90%"}, {"frequency_cm-1": 188, "symmetry": "Ag", "relative_intensity": null, "raman_active": true, "kinetic_energy": "Co 86%"}, {"frequency_cm-1": 196, "symmetry": "B1u (∥ c)", "relative_intensity": 0, "raman_active": false, "kinetic_energy": "Co 72%, Ti 21%"}, {"frequency_cm-1": 262, "symmetry": "B2u (∥ b)", "relative_intensity": 100, "raman_active": false, "kinetic_energy": "O 80%, Co 18%", "motion": "stretches Ti–O"}, {"frequency_cm-1": 290, "symmetry": "B2g", "relative_intensity": null, "raman_active": true, "kinetic_energy": "O 94%", "motion": "stretches Co–O"}, {"frequency_cm-1": 290, "symmetry": "B3u (∥ a)", "relative_intensity": 15, "raman_active": false, "kinetic_energy": "Co 51%, O 32%, Ti 16%", "motion": "stretches Co–O"}, {"frequency_cm-1": 302, "symmetry": "B1g", "relative_intensity": null, "raman_active": true, "kinetic_energy": "O 100%", "motion": "stretches Co–O"}, {"frequency_cm-1": 324, "symmetry": "B1u (∥ c)", "relative_intensity": 42, "raman_active": false, "kinetic_energy": "Co 61%, O 36%", "motion": "stretches Co–O"}, {"frequency_cm-1": 332, "symmetry": "B2u (∥ b)", "relative_intensity": 0, "raman_active": false, "kinetic_energy": "Co 45%, O 35%, Ti 21%"}, {"frequency_cm-1": 339, "symmetry": "Ag", "relative_intensity": null, "raman_active": true, "kinetic_energy": "O 90%", "motion": "stretches Co–O"}, {"frequency_cm-1": 346, "symmetry": "Au", "relative_intensity": null, "raman_active": false, "kinetic_energy": "O 86%"}, {"frequency_cm-1": 354, "symmetry": "B3g", "relative_intensity": null, "raman_active": true, "kinetic_energy": "O 97%"}, {"frequency_cm-1": 358, "symmetry": "B3u (∥ a)", "relative_intensity": 6, "raman_active": false, "kinetic_energy": "O 84%", "motion": "stretches Co–O"}, {"frequency_cm-1": 387, "symmetry": "B3u (∥ a)", "relative_intensity": 27, "raman_active": false, "kinetic_energy": "O 62%, Ti 22%, Co 16%", "motion": "stretches Co–O"}, {"frequency_cm-1": 390, "symmetry": "B2u (∥ b)", "relative_intensity": 7, "raman_active": false, "kinetic_energy": "O 61%, Ti 25%", "motion": "stretches Ti–O and Co–O"}, {"frequency_cm-1": 391, "symmetry": "B1g", "relative_intensity": null, "raman_active": true, "kinetic_energy": "O 100%", "motion": "stretches Ti–O"}, {"frequency_cm-1": 393, "symmetry": "B1u (∥ c)", "relative_intensity": 51, "raman_active": false, "kinetic_energy": "Ti 48%, O 40%"}, {"frequency_cm-1": 453, "symmetry": "B2g", "relative_intensity": null, "raman_active": true, "kinetic_energy": "O 96%", "motion": "stretches Co–O and Ti–O"}, {"frequency_cm-1": 454, "symmetry": "B1u (∥ c)", "relative_intensity": 0, "raman_active": false, "kinetic_energy": "Ti 74%, O 18%"}, {"frequency_cm-1": 459, "symmetry": "Au", "relative_intensity": null, "raman_active": false, "kinetic_energy": "O 98%"}, {"frequency_cm-1": 474, "symmetry": "B1u (∥ c)", "relative_intensity": 11, "raman_active": false, "kinetic_energy": "O 90%"}, {"frequency_cm-1": 485, "symmetry": "B3g", "relative_intensity": null, "raman_active": true, "kinetic_energy": "O 93%", "motion": "stretches Co–O"}, {"frequency_cm-1": 494, "symmetry": "B3u (∥ a)", "relative_intensity": 50, "raman_active": false, "kinetic_energy": "O 70%, Ti 25%", "motion": "stretches Ti–O and Co–O"}, {"frequency_cm-1": 498, "symmetry": "Ag", "relative_intensity": null, "raman_active": true, "kinetic_energy": "O 97%", "motion": "stretches Co–O and Ti–O"}, {"frequency_cm-1": 521, "symmetry": "B1u (∥ c)", "relative_intensity": 34, "raman_active": false, "kinetic_energy": "O 83%", "motion": "stretches Co–O and Ti–O"}, {"frequency_cm-1": 528, "symmetry": "B2g", "relative_intensity": null, "raman_active": true, "kinetic_energy": "O 99%", "motion": "stretches Co–O"}, {"frequency_cm-1": 545, "symmetry": "B2u (∥ b)", "relative_intensity": 9, "raman_active": false, "kinetic_energy": "O 84%", "motion": "stretches Co–O"}, {"frequency_cm-1": 571, "symmetry": "Ag", "relative_intensity": null, "raman_active": true, "kinetic_energy": "O 99%", "motion": "stretches Co–O"}, {"frequency_cm-1": 632, "symmetry": "B1u (∥ c)", "relative_intensity": 7, "raman_active": false, "kinetic_energy": "O 91%", "motion": "stretches Co–O and Ti–O"}, {"frequency_cm-1": 633, "symmetry": "B3g", "relative_intensity": null, "raman_active": true, "kinetic_energy": "O 99%", "motion": "stretches Ti–O"}, {"frequency_cm-1": 680, "symmetry": "Ag", "relative_intensity": null, "raman_active": true, "kinetic_energy": "O 100%", "motion": "stretches Co–O and Ti–O"}]}, "ground_state": {"method": "r²SCAN+U", "program": "dft", "energy_above_hull_meV_per_atom": 15, "magnetic_order": "ferrimagnetic"}, "notes_on_the_results": {"notes": ["The Born charges, as means over directions and each element's atoms, are 2.19 for Co, 5.49 for Ti and −2.47 for O. A line's dipole needn't follow from the mean Born charges, since their principal values run from 1.27 to 2.70 for Co, from 3.91 to 6.70 for Ti and from −3.17 to −1.71 for O.", "The remaining notes are on the crystal's structure and ground state.", "The crystal lies 15 meV per atom above another structure of this formula, one built by analogy with a form of Mn₂TiO₄, in space group P4_322.", "In rougher runs, whose k-points may differ, another magnetic order lies only 0.8 meV per Co above the one that is given, and has a gap in r²SCAN+U that is about 0.4 eV wider."]}, "run_times": {"this_property": ["r²SCAN+U finite-difference Γ-point phonons with their ground state, 2 runs (14 atoms, spin-polarised): 6.0 min (144 k-points) and 17 min (576 k-points) on 16 vCPUs (AMD EPYC).", "r²SCAN+U single point with Berry-phase polarisation, 16 runs (14 atoms, 7×7×7 k-mesh, spin-polarised): 18 s to 2.4 min each on 16 vCPUs, summing to 14 min.", "HSE06 single point (14 atoms, 72 k-points, spin-polarised): 45 min on 16 vCPUs (AMD EPYC).", "HSE06 DFPT permittivity and Born charges with their ground state (14 atoms, 72 k-points, further k-points of its own for the field's response, spin-polarised): 7.5 min on 32 vCPUs (Intel Xeon).", "Together these used 26 vCPU-hours."]}}